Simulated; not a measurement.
{"formula": "Ba3CaI8", "space_group": "Cm", "property": "electric field gradients and quadrupole couplings", "method": {"name": "r²SCAN+rVV10", "program": "dft", "known_error": "In our tests on 74 crystals, 83 quadrupole couplings of various elements lay typically 10% from the measured ones, and within 25% four times in five, though small ones can be far off."}, "notes": ["The gradients are for atoms at rest. Vzz is the tensor's principal value of largest size. A coupling is the size of eQVzz/h, for the isotope's tabulated quadrupole moment Q (Stone, IAEA, INDC(NDS)-0833, 2021). A site's number counts its element's sites in the structure's order.", "Spin–orbit coupling is left out, which can move the gradients at and beside I. In our tests it moved some heavy elements' by next to nothing, and Bi's in Bi₂Se₃ by over half.", "The remaining notes are on the crystal's structure and ground state.", "The gap of a halide in r²SCAN+rVV10 is typically 25 to 35% too narrow, by our tests.", "With spin–orbit coupling a gap in r²SCAN+rVV10 is usually too narrow, so it needn't be nearer the real one than the gap without."], "caution": "Some of these results are doubtful; see the notes after them.", "structure": {"cell": {"a": 12.6, "b": 10.478, "c": 9.729, "beta": 121.61}, "sites": [["Ba", "2a", 0, 0, 0], ["Ba", "4b", 0.0386, 0.2596, 0.4985], ["Ca", "2a", 0.4459, 0, 0.8854], ["I", "2a", 0.1682, 0, 0.7918], ["I", "2a", 0.3216, 0, 0.3118], ["I", "2a", 0.6545, 0, 0.7981], ["I", "2a", 0.8988, 0, 0.2735], ["I", "4b", 0.067, 0.3049, 0.165], ["I", "4b", 0.3615, 0.2647, 0.6774]], "relaxed_in": "r²SCAN+rVV10", "starting_structure": "a calculated one from the Alexandria database"}, "values": {"sites": {"Ba1": {"Vzz_1e21_V_per_m2": 3.2, "asymmetry": 0.75, "isotope": "137Ba", "quadrupole_coupling_size_MHz": 18.3, "highest_NQR_line_MHz": 9.96}, "Ba2": {"Vzz_1e21_V_per_m2": -2.14, "asymmetry": 0.62, "isotope": "137Ba", "quadrupole_coupling_size_MHz": 12.2, "highest_NQR_line_MHz": 6.48}, "Ca": {"Vzz_1e21_V_per_m2": 0.46, "asymmetry": 0.73, "isotope": "43Ca", "quadrupole_coupling_size_MHz": 0.453, "highest_NQR_line_MHz": 0.092}, "I1": {"Vzz_1e21_V_per_m2": 5.95, "asymmetry": 0.12, "Vzz_axis": "at 20° to its shortest bond (to Ca)", "isotope": "127I", "quadrupole_coupling_size_MHz": 98.9, "highest_NQR_line_MHz": 29.6}, "I2": {"Vzz_1e21_V_per_m2": 12.2, "asymmetry": 0.82, "Vzz_axis": "towards a neighbouring Ba", "isotope": "127I", "quadrupole_coupling_size_MHz": 204, "highest_NQR_line_MHz": 55.5}, "I3": {"Vzz_1e21_V_per_m2": 6.85, "asymmetry": 0.09, "Vzz_axis": "towards a neighbouring Ca", "isotope": "127I", "quadrupole_coupling_size_MHz": 114, "highest_NQR_line_MHz": 34.1}, "I4": {"Vzz_1e21_V_per_m2": -4.13, "asymmetry": 0.44, "Vzz_axis": "at 59° to its shortest bond (to Ba)", "isotope": "127I", "quadrupole_coupling_size_MHz": 68.7, "highest_NQR_line_MHz": 19.9}, "I5": {"Vzz_1e21_V_per_m2": 10.2, "asymmetry": 0.94, "Vzz_axis": "at 18° to its shortest bond (to Ca)", "isotope": "127I", "quadrupole_coupling_size_MHz": 170, "highest_NQR_line_MHz": 45.4}, "I6": {"Vzz_1e21_V_per_m2": -4.77, "asymmetry": 0.77, "Vzz_axis": "at 69° to its shortest bond (to Ca)", "isotope": "127I", "quadrupole_coupling_size_MHz": 79.3, "highest_NQR_line_MHz": 21.8}}}, "ground_state": {"method": "r²SCAN+rVV10", "program": "dft", "energy_above_hull_meV_per_atom": 51, "magnetic_order": "none"}, "notes_on_the_results": {"notes": ["By Löwdin's projections, I2's p orbital along the axis of Vzz holds 1.75 electrons, and the two across it 1.84 each on average; I3's p orbital along the axis of Vzz holds 1.79 electrons, and the two across it 1.81 each on average; I5's p orbital along the axis of Vzz holds 1.76 electrons, and the two across it 1.83 each on average. These counts move charge from anions to cations, so they compare only between sites with like neighbours, and to about 0.03 electron. In our tests an imbalance of under 0.2 electron followed the gradient poorly.", "Where the asymmetry is near 1, Vzz's sign and axis say little.", "The remaining notes are on the crystal's structure and ground state.", "Learned potentials relaxed some other structures of this formula and put them higher, and DFT didn't calculate them, so one may still be lower."]}, "run_times": {"this_property": ["r²SCAN+rVV10 single point with electric field gradients (12 atoms, 75 k-points): 21 s on 16 vCPUs (Intel Xeon).", "r²SCAN+rVV10 single point (12 atoms, 75 k-points): 41 s on 16 vCPUs (Intel Xeon).", "Together these used 17 vCPU-minutes."]}}